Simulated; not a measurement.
{"formula": "Ba2HoCu3O7", "space_group": "Pmmm", "property": "orbital make-up of the electronic states", "method": {"name": "r²SCAN, with Löwdin's projections of the states", "program": "our DFT code", "known_error": "In our tests on 61 crystals, our DFT code and VASP agreed within 0.05 eV on a centre and 1 point on a share nine times in ten, but another choice of orbitals often changes a share by 10 to 60% of itself, and typically moves a centre by 0.1 eV, or by 0.3 for an early metal's d and 0.7 for a metal's p."}, "notes": ["Our DFT code projects the states on free atoms' orbitals, made orthogonal by Löwdin's method, and our own script averages over energy, so counts and shares are approximate.", "A shell's centre is the mean energy of the middle 80% of its filled states, over all its element's atoms, and its marks are the means around their 10% and 90% points. Its count includes its share of the bonds, so a formally empty shell has one too.", "What a shell has below the lowest energy that is counted, as in the 2s bands of N, O and F, is left out, so its count can be short.", "Energies are from the Fermi level, and states are counted down to −12 eV, or −17 for Ba 5p. A shell may have gaps between its marks, so its centre is a mean and needn't be a level. Weight in a distant band can pull a mark far out, and the centre too.", "Densities of states are of both spins, and are converged to about 5%, except beside narrow peaks and in dips. Those at the Fermi level are averaged over about 0.1 eV, so beside a steep edge they take in its tail.", "The rest of the states lies in shells that aren't named, such as most elements' outer s, or in no orbital, as between the atoms. Most metals' empty p shells aren't projected on, so their neighbours' counts and shares take in part of that weight.", "The empty d shell of Ba is projected on for the shares, and not for the counts.", "The d shells of Ba and Ho are wide enough to take in part of the neighbours' states, so their weight in the filled states and at the Fermi level can be too high.", "These states are calculated without spin–orbit coupling, which would split Ba 5p.", "The remaining notes are on the crystal's structure and ground state.", "Ho is calculated as trivalent, with its 4f electrons held in the core, so their moment and levels are left out. Its PAW file is pslibrary's, regenerated with an added f projector that was set by agreement with VASP.", "Without a U, r²SCAN can turn an insulating oxide or halide with moments into a metal.", "r²SCAN can give a metal moments that are too large, or that the real one lacks, and can choose the wrong order."], "values": {"filled_shells": {"Ba 5p": {"electrons_per_atom": 5.9, "centre_eV": -10.9, "lower_mark_eV": -11.3, "upper_mark_eV": -9.4}, "Ho 5d": {"electrons_per_atom": 1.2, "centre_eV": -3.76, "lower_mark_eV": -6.0, "upper_mark_eV": -1.6}, "Cu 3d": {"electrons_per_atom": 9.2, "centre_eV": -2.81, "lower_mark_eV": -4.9, "upper_mark_eV": -1.0}, "O 2p": {"electrons_per_atom": 5.1, "centre_eV": -2.74, "lower_mark_eV": -5.4, "upper_mark_eV": -0.7}}, "states_at_the_fermi_level_per_eV_per_atom": 0.19, "mean_states_per_eV_per_atom_in_ranges_from_the_fermi_level": {"−1.5 to 0 eV": 0.92, "−0.3 to 0 eV": 0.36, "0 to 0.3 eV": 0.14, "0 to 1.5 eV": 0.13}, "shares_at_the_fermi_level_percent": {"O 2p": 53, "Cu 3d": 38, "Ba 5d": 1, "the rest": 8}, "states_at_the_fermi_level_per_eV_per_atom_of_its_element": {"Ba 5d": 0.015, "Ho 5d": 0.009, "Cu 3d": 0.32, "O 2p": 0.19}}, "structure": {"cell": {"a": 3.811, "b": 3.863, "c": 11.622}, "sites": [["Ba", "2q", 0, 0, 0.3174], ["Ho", "1a", 0, 0, 0], ["Cu", "1h", 0.5, 0.5, 0.5], ["Cu", "2t", 0.5, 0.5, 0.1442], ["O", "1d", 0.5, 0, 0.5], ["O", "2r", 0, 0.5, 0.1207], ["O", "2s", 0.5, 0, 0.1211], ["O", "2t", 0.5, 0.5, 0.3408]], "relaxed_in": "r²SCAN", "starting_structure": "a calculated one from the Materials Project"}, "ground_state": {"method": "r²SCAN", "program": "our DFT code", "energy_above_hull_meV_per_atom": 11, "magnetic_order_without_4f_moments": "antiferromagnetic"}, "notes_on_the_results": {"notes": ["Within 1.5 eV of the Fermi level the density of states, per eV and atom and averaged over about 0.1 eV, is highest (1.33) at −0.95 eV. It stays above half of that from −2.78 to −0.33 eV, which reaches beyond those 1.5 eV. Within 1.5 eV of the Fermi level it is lowest (0.076) at +0.40 eV."]}, "run_times": {"this_property": ["Our DFT code, r²SCAN single point with density of states, 2 runs (26 atoms, 7×7×7 k-mesh, 13×13×13 k-mesh for the density of states, spin-polarised): 4.4 to 9.5 min each on 16 vCPUs (AMD EPYC).", "Of these, the runs added for the analysis of the shells (methods run: r²SCAN) used 71 vCPU-minutes.", "Of these, the runs added for the analysis of the Fermi level (methods run: r²SCAN) used 2.5 vCPU-hours.", "A calculation may also rest on runs that weren't added for it."]}}